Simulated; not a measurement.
{"formula": "V6O13", "space_group": "C2/m", "property": "band gap", "method": {"name": "HSE06, without phonons or spin–orbit coupling", "program": "dft"}, "notes": ["HSE06 exaggerates a metal's splitting of the spins, and can make a half-metal of one that really has no such gap, or no moments.", "The calculation keeps the crystal's symmetry, so it could miss a gap that needs orbitals or charges to order, or atoms to pair.", "The remaining notes are on the crystal's structure and ground state.", "r²SCAN+U can choose the wrong magnetic order, or give one to a crystal that really has none.", "A U can give moments to a compound with one d electron that really has none, as it does the metal SrVO₃, and VO₂, whose ions really pair."], "caution": "Some of these results are doubtful; see the notes after them.", "structure": {"cell": {"a": 11.917, "b": 3.662, "c": 10.145, "beta": 100.83}, "sites": [["V", "4i", 0.0868, 0, 0.6386], ["V", "4i", 0.1474, 0, 0.0019], ["V", "4i", 0.2125, 0, 0.364], ["O", "2a", 0, 0, 0], ["O", "4i", 0.0607, 0, 0.4069], ["O", "4i", 0.1135, 0, 0.8033], ["O", "4i", 0.1772, 0, 0.1987], ["O", "4i", 0.2482, 0, 0.591], ["O", "4i", 0.3196, 0, 0.9991], ["O", "4i", 0.3806, 0, 0.3852]], "relaxed_in": "r²SCAN+U (U = 1 eV on V)", "starting_structure": "a measured one from the Crystallography Open Database"}, "values": {"band_gap_eV": 0.0, "gap_of_one_spin_eV": 3.71, "sizes_of_the_largest_moments_within_atomic_spheres_μB": {"V": 0.82, "O": 0.23}}, "measured": ["Measured on V6O13 (phase not stated): band gap 0.12 eV (100 K, insulating phase, approximate, angle-integrated photoemission gap, soft X-ray photoemission)."], "ground_state": {"method": "r²SCAN+U", "program": "dft", "energy_above_hull_meV_per_atom": 0, "band_gap_eV": 0.0, "magnetic_order": "ferromagnetic", "kind_of_order_is_decided_in_this_method": false}, "notes_on_the_results": {"notes": ["It is a half-metal in HSE06: the minority spin has a gap of 3.71 eV, with the Fermi level about 2.5 eV above the gap's lower edge.", "In r²SCAN+U it is a half-metal too.", "The remaining notes are on the crystal's structure and ground state.", "The magnetic order is undecided, since the lowest states are too close to rank with confidence.", "The crystal comes out as a metal with its U, which suits insulators: a U favours moments, and an order of charges or orbitals that would open a gap can be missed."], "on_the_method": {"known_error": "In our tests HSE06 and r²SCAN disagreed on which magnets are half-metals, as on Co₂MnSi and Co₂FeSi, and we have no test of one spin's gap against measurement."}}, "run_times": {"this_property": ["HSE06 single point with band energies, 2 runs (19 atoms, 96 k-points, bands at 7 k-points, spin-polarised): 3.0 to 3.5 h each on 16 vCPUs (AMD EPYC).", "PBEsol+U single point, 4 runs (19 atoms, 15 k-points, spin-polarised): 6 to 66 s each on 4 vCPUs (AMD EPYC), summing to 2.4 min.", "PBEsol+U search for the lowest filling of the orbitals (19 atoms, 15 k-points, spin-polarised, light settings): 47 s on 4 vCPUs (AMD EPYC).", "Together these used 104 vCPU-hours."]}}